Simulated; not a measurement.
{"formula": "Rb2Cu(H2P2O7)2·2H2O", "space_group": "P-1", "property": "vacancy", "of": {"defect": "O vacancy", "site": ["O", "2i", 0.0552, 0.2133, 0.7385], "charge": 0}, "method": {"name": "r²SCAN supercell, relaxed in a fixed cell", "program": "dft", "known_error": "In 25 pure metals the vacancy's energy was 0.3 eV from the measured one on average and up to 1.1 eV off, and O's in twelve oxides 0.8 eV and up to 1.9; no alloy or metallic compound was checked, and of magnetic compounds only two oxides, whose O vacancies were 0.3 and 0.9 eV too high."}, "notes": ["It is in a ferromagnetic supercell of 93 atoms that repeats every 10.2 Å.", "In the compound the chemical potential of O is at most its element's, and wherever it is lower, the vacancy costs less by as much.", "Only the neutral defect was calculated, though in a crystal with a gap a charged one may cost less.", "An element's sites are numbered in the order in which the structure lists them.", "The remaining notes are on the crystal's structure and ground state.", "r²SCAN can choose the wrong magnetic order, or give one to a crystal that really has none."], "caution": "The crystal's structure or ground state is in some doubt; see the notes after the results.", "structure": {"cell": {"a": 6.887, "b": 7.458, "c": 7.827, "alpha": 83.72, "beta": 71.87, "gamma": 84.32}, "sites": [["Rb", "2i", 0.3906, 0.7738, 0.2205], ["Cu", "1a", 0, 0, 0], ["H", "2i", 0.1154, 0.3164, 0.7636], ["H", "2i", 0.132, 0.1864, 0.6157], ["H", "2i", 0.2477, 0.4557, 0.0287], ["H", "2i", 0.4457, 0.2298, 0.3952], ["P", "2i", 0.1734, 0.2302, 0.2334], ["P", "2i", 0.2472, 0.6885, 0.7577], ["O", "2i", 0.0552, 0.2133, 0.7385], ["O", "2i", 0.0659, 0.7284, 0.6657], ["O", "2i", 0.1969, 0.1136, 0.0815], ["O", "2i", 0.2312, 0.8286, 0.887], ["O", "2i", 0.2391, 0.4956, 0.8388], ["O", "2i", 0.2648, 0.4162, 0.1536], ["O", "2i", 0.264, 0.1497, 0.3781], ["O", "2i", 0.435, 0.7122, 0.5854]], "relaxed_in": "r²SCAN", "starting_structure": "a calculated one from the Materials Project"}, "values": {"formation_energy_with_its_atom_put_in_its_element_eV": 3.27, "the_same_with_no_atom_moved_eV": 6.44, "element_as": "O₂ molecules", "change_of_net_moment_muB": 0.0}, "ground_state": {"method": "r²SCAN", "program": "dft", "energy_above_hull_meV_per_atom": 5, "magnetic_order": "ferromagnetic", "kind_of_order_is_decided_in_this_method": false}, "notes_on_the_results": {"notes": ["Of the sites that DFT relaxed, the cheapest is O1.", "Relaxing moves the nearest atoms: 2 H by 0.50 Å inwards on average. The distances that shorten by 0.4 Å or more, to under 3.6 Å, are 1 H–H from 1.56 to 0.75 Å, 2 H–O from 3.91 to 3.38 Å and 1 H–O from 4.00 to 3.50 Å.", "The crystal's gap in r²SCAN is 1.47 eV, and the vacancy leaves no level deep in it, and no free electrons or holes. Its empty levels lie down to about 0.1 eV under the conduction band, and its filled levels lie in the valence band or near it, so any electrons that it frees lie that low, which doesn't rule out a deep donor.", "A learned potential (PET-OMat) gave DFT its first guesses, and found no other low minimum by pushing the atoms around this vacancy. From the undistorted crystal, DFT reached the same energy. Also relaxed: O8, 0.28 eV higher (its largest move is H's 0.99 Å and its shortest new contact is H–P at 1.39 Å); O6, 0.36 eV higher (its largest move is H's 1.18 Å and its shortest new contact is H–P at 1.40 Å); O4, 0.73 eV higher (its largest move is O's 1.20 Å and its shortest new contact is Cu–P at 2.30 Å); O3, 0.83 eV higher; O2, 0.93 eV higher. Further sites were relaxed only with that potential, which puts O5 and O7 higher, though it can misrank them.", "The remaining notes are on the crystal's structure and ground state.", "The magnetic order is undecided, since the lowest states are too close to rank with confidence.", "Without a U, the gap in r²SCAN of a compound with moments on an open d shell can be several times too narrow."]}, "run_times": {"this_property": ["The learned potential PET-OMat, relaxations of a supercell with a vacancy (92 atoms, 8 defect positions): 6.1 min on 16 vCPUs (AMD EPYC).", "r²SCAN relaxation in a fixed cell, 14 runs (6 k-points, spin-polarised): from 49 s (93 atoms, 7 steps) to 1.9 min (92 atoms, 17 steps) on 16 vCPUs (AMD EPYC), summing to 17 min.", "r²SCAN single point, 9 runs (spin-polarised): from 14 s (31 atoms, 18 k-points) to 63 s (92 atoms, 18 k-points) on 16 vCPUs (AMD EPYC), summing to 4.5 min.", "Together these used 7.3 vCPU-hours.", "Its runs, timed or not, include those on the perfect crystal, but not any shared ones behind its element's energy."]}}